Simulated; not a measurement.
{"series": "Ions by the loss of X from Al(SH)X2, in the gas", "what_changes": "the ligand X", "about": "These values are gathered from the members' own records, and the series may have further members that aren't given here. A pair of members is compared in the methods that have both. The methods disagree on it if two put it in opposite orders, each by more than any stated margin, and it's otherwise too close to tell if one is within that margin. Signs are counted likewise. A percentage is null where the mean size is within the margin. Agreement between methods doesn't show that they're right.", "quantities": [{"quantity": "the threshold at 0 K of dissociative attachment, with the electron on what is lost, in eV", "methods_and_checks": ["A threshold is the least energy that an electron has to bring for the parts at rest, with no barrier or resonance calculated, and a negative one means that the step gives out energy. Single points in PySCF, in a triple-zeta basis with diffuse functions (quadruple zeta for CCSD(T)), on ωB97X-D3(BJ) structures, with a shared spin–orbit shift and, unless the value is vertical, zero-point energy. A member may never have been made. Each ion has the lowest form that any start reached. Other isomers weren't searched for, and may lie lower. Thresholds of attachment aren't checked against measurements."], "members": [{"member": "e⁻ + AlH2(SH) → AlH(SH) + H⁻ (X = H)", "ωB97M-V": 2.85, "PBE0-D3(BJ)": 2.76, "r²SCAN-D4": 2.7, "B2GP-PLYP-D3(BJ)": 2.96, "CCSD(T)": 2.85}, {"member": "e⁻ + AlMe2(SH) → AlMe(SH) + CH3⁻ (X = Me)", "ωB97M-V": 3.56, "PBE0-D3(BJ)": 3.43, "r²SCAN-D4": 3.36, "B2GP-PLYP-D3(BJ)": 3.48, "CCSD(T)": 3.47}, {"member": "e⁻ + AlCl2(SH) → AlCl(SH) + Cl⁻ (X = Cl)", "ωB97M-V": 1.45, "PBE0-D3(BJ)": 1.32, "r²SCAN-D4": 1.31, "B2GP-PLYP-D3(BJ)": 1.4, "CCSD(T)": 1.46}], "agreement": {"margin": 0.05, "all methods": {"on_each_member's_sign": {"agree": 3, "disagree": 0}, "on_each_pair's_order": {"agree": 3, "disagree": 0}}, "PBE0-D3(BJ) against ωB97M-V": {"on_each_member's_sign": {"agree": 3, "disagree": 0}, "on_each_pair's_order": {"agree": 3, "disagree": 0}, "mean_difference": -0.117, "mean_absolute_difference_as_percent_of_the_mean_size": 4.5, "mean_absolute_difference_in_changes_between_members_as_percent_of_their_mean_size": 1.9}, "r²SCAN-D4 against ωB97M-V": {"on_each_member's_sign": {"agree": 3, "disagree": 0}, "on_each_pair's_order": {"agree": 3, "disagree": 0}, "mean_difference": -0.163, "mean_absolute_difference_as_percent_of_the_mean_size": 6.2, "mean_absolute_difference_in_changes_between_members_as_percent_of_their_mean_size": 2.8}, "B2GP-PLYP-D3(BJ) against ωB97M-V": {"on_each_member's_sign": {"agree": 3, "disagree": 0}, "on_each_pair's_order": {"agree": 3, "disagree": 0}, "mean_difference": -0.00667, "mean_absolute_difference_as_percent_of_the_mean_size": 3.1, "mean_absolute_difference_in_changes_between_members_as_percent_of_their_mean_size": 9.0}, "CCSD(T) against ωB97M-V": {"on_each_member's_sign": {"agree": 3, "disagree": 0}, "on_each_pair's_order": {"agree": 3, "disagree": 0}, "mean_difference": -0.0267, "mean_absolute_difference_as_percent_of_the_mean_size": 1.3, "mean_absolute_difference_in_changes_between_members_as_percent_of_their_mean_size": 4.7}}}, {"quantity": "the threshold at 0 K of dissociative ionisation, in eV", "methods_and_checks": ["A threshold is the least energy that an electron has to bring for the parts at rest, with no barrier or resonance calculated, and a negative one means that the step gives out energy. Single points in PySCF, in a triple-zeta basis with diffuse functions (quadruple zeta for CCSD(T)), on ωB97X-D3(BJ) structures, with a shared spin–orbit shift and, unless the value is vertical, zero-point energy. A member may never have been made. Each ion has the lowest form that any start reached. Other isomers weren't searched for, and may lie lower. The check that follows covers only the members that are marked as within it. On 16 measured thresholds of dissociative ionisation (of halomethanes, three hydrides and three carbonyls), ωB97M-V is off by a mean of 0.25 eV (2.1%), which passes the limit of 3% that was set beforehand, as do its trends."], "members": [{"member": "e⁻ + AlH2(SH) → AlH(SH)⁺ + H + 2 e⁻ (X = H)", "ωB97M-V": 10.63, "PBE0-D3(BJ)": 10.58, "r²SCAN-D4": 10.67, "B2GP-PLYP-D3(BJ)": 10.57, "CCSD(T)": 10.7}, {"member": "e⁻ + AlMe2(SH) → AlMe(SH)⁺ + CH3 + 2 e⁻ (X = Me)", "ωB97M-V": 10.16, "PBE0-D3(BJ)": 10.12, "r²SCAN-D4": 10.04, "B2GP-PLYP-D3(BJ)": 10.08, "CCSD(T)": 10.22}, {"member": "e⁻ + AlCl2(SH) → AlCl(SH)⁺ + Cl + 2 e⁻ (X = Cl)", "ωB97M-V": 12.41, "PBE0-D3(BJ)": 12.41, "r²SCAN-D4": 12.5, "B2GP-PLYP-D3(BJ)": 12.36, "CCSD(T)": 12.46}], "agreement": {"margin": 0.05, "all methods": {"on_each_member's_sign": {"agree": 3, "disagree": 0}, "on_each_pair's_order": {"agree": 3, "disagree": 0}}, "PBE0-D3(BJ) against ωB97M-V": {"on_each_member's_sign": {"agree": 3, "disagree": 0}, "on_each_pair's_order": {"agree": 3, "disagree": 0}, "mean_difference": -0.03, "mean_absolute_difference_as_percent_of_the_mean_size": 0.3, "mean_absolute_difference_in_changes_between_members_as_percent_of_their_mean_size": 2.2}, "r²SCAN-D4 against ωB97M-V": {"on_each_member's_sign": {"agree": 3, "disagree": 0}, "on_each_pair's_order": {"agree": 3, "disagree": 0}, "mean_difference": 0.00333, "mean_absolute_difference_as_percent_of_the_mean_size": 0.8, "mean_absolute_difference_in_changes_between_members_as_percent_of_their_mean_size": 9.3}, "B2GP-PLYP-D3(BJ) against ωB97M-V": {"on_each_member's_sign": {"agree": 3, "disagree": 0}, "on_each_pair's_order": {"agree": 3, "disagree": 0}, "mean_difference": -0.0633, "mean_absolute_difference_as_percent_of_the_mean_size": 0.6, "mean_absolute_difference_in_changes_between_members_as_percent_of_their_mean_size": 1.3}, "CCSD(T) against ωB97M-V": {"on_each_member's_sign": {"agree": 3, "disagree": 0}, "on_each_pair's_order": {"agree": 3, "disagree": 0}, "mean_difference": 0.06, "mean_absolute_difference_as_percent_of_the_mean_size": 0.5, "mean_absolute_difference_in_changes_between_members_as_percent_of_their_mean_size": 0.9}}}, {"quantity": "the threshold at 0 K of dissociative attachment, with the electron on what remains, in eV", "methods_and_checks": ["A threshold is the least energy that an electron has to bring for the parts at rest, with no barrier or resonance calculated, and a negative one means that the step gives out energy. Single points in PySCF, in a triple-zeta basis with diffuse functions (quadruple zeta for CCSD(T)), on ωB97X-D3(BJ) structures, with a shared spin–orbit shift and, unless the value is vertical, zero-point energy. A member may never have been made. Each ion has the lowest form that any start reached. Other isomers weren't searched for, and may lie lower. Thresholds of attachment aren't checked against measurements."], "members": [{"member": "e⁻ + AlH2(SH) → AlH(SH)⁻ + H (X = H)", "ωB97M-V": 2.03, "PBE0-D3(BJ)": 1.91, "r²SCAN-D4": 2.03, "B2GP-PLYP-D3(BJ)": 2.05, "CCSD(T)": 2.01}, {"member": "e⁻ + AlMe2(SH) → AlMe(SH)⁻ + CH3 (X = Me)", "ωB97M-V": 2.12, "PBE0-D3(BJ)": 2.05, "r²SCAN-D4": 1.99, "B2GP-PLYP-D3(BJ)": 2.09, "CCSD(T)": 2.03}, {"member": "e⁻ + AlCl2(SH) → AlCl(SH)⁻ + Cl (X = Cl)", "ωB97M-V": 2.82, "PBE0-D3(BJ)": 2.81, "r²SCAN-D4": 2.97, "B2GP-PLYP-D3(BJ)": 2.85, "CCSD(T)": 2.82}], "agreement": {"margin": 0.05, "all methods": {"on_each_member's_sign": {"agree": 3, "disagree": 0}, "on_each_pair's_order": {"agree": 2, "disagree": 0, "too_close_to_tell": 1}}, "PBE0-D3(BJ) against ωB97M-V": {"on_each_member's_sign": {"agree": 3, "disagree": 0}, "on_each_pair's_order": {"agree": 3, "disagree": 0}, "mean_difference": -0.0667, "mean_absolute_difference_as_percent_of_the_mean_size": 2.9, "mean_absolute_difference_in_changes_between_members_as_percent_of_their_mean_size": 13.9}, "r²SCAN-D4 against ωB97M-V": {"on_each_member's_sign": {"agree": 3, "disagree": 0}, "on_each_pair's_order": {"agree": 2, "disagree": 0, "too_close_to_tell": 1}, "mean_difference": 0.00667, "mean_absolute_difference_as_percent_of_the_mean_size": 4.0, "mean_absolute_difference_in_changes_between_members_as_percent_of_their_mean_size": 35.4}, "B2GP-PLYP-D3(BJ) against ωB97M-V": {"on_each_member's_sign": {"agree": 3, "disagree": 0}, "on_each_pair's_order": {"agree": 2, "disagree": 0, "too_close_to_tell": 1}, "mean_difference": 0.00667, "mean_absolute_difference_as_percent_of_the_mean_size": 1.1, "mean_absolute_difference_in_changes_between_members_as_percent_of_their_mean_size": 7.6}, "CCSD(T) against ωB97M-V": {"on_each_member's_sign": {"agree": 3, "disagree": 0}, "on_each_pair's_order": {"agree": 2, "disagree": 0, "too_close_to_tell": 1}, "mean_difference": -0.0367, "mean_absolute_difference_as_percent_of_the_mean_size": 1.6, "mean_absolute_difference_in_changes_between_members_as_percent_of_their_mean_size": 11.4}}}]}